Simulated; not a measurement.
{"formula": "Sc2TiO5", "space_group": "Pnma", "property": "phonon spectrum", "method": {"name": "harmonic phonons by finite displacements in r²SCAN", "program": "The DFT code for the forces and phonopy 4.13 for the interpolation, with our own scripts for the force constants and sums", "known_error": "In our tests of r²SCAN on insulators without moments, the highest optical frequency at Γ, without any longitudinal shift, was typically 1.3% from the measured one (91 crystals) and the entropy at 298 K 1.2% (62), with nine in ten within about 6 and 4%, but one soft polar mode was 30% too low."}, "notes": ["The force constants are from frozen waves at 8 distinct wavevectors, on a superlattice that is at least 7 Å across.", "The LO–TO splitting is from Born charges and ε∞ found by perturbation theory with r²SCAN.", "The optical frequencies at Γ are without the shift of the longitudinal modes.", "On a superlattice under 10 Å across the displacements may be off by 5% or more, since it has few of the long waves on which they rest.", "The sums over the modes are given whether or not the crystal survives to each temperature, and leave out anharmonicity and thermal expansion.", "An instability between the calculated wavevectors could be missed, as could a weak one to a uniform strain.", "The Debye temperature is that of a Debye spectrum with the same mean frequency, and can lie far from the usual one, which rests on the sound waves.", "The dispersion's lines are in the reciprocal axes of the conventional cell, and run from Γ up to the wave that doubles the primitive cell. A point with * is interpolated, which is least sure for the lowest branches, and can make a real mode imaginary. At ζ = 0 the longitudinal modes have their shift for that direction. On a superlattice under 10 Å across, a low mode with * can be off by half or more, as one was in our test of HfVGe. Only the lowest and the highest modes are listed, and … stands for the rest.", "Wavevectors q are in the reciprocal axes of the conventional cell.", "The remaining notes are on the crystal's structure and ground state.", "In a wide-gap oxide of Ti, V, Nb, Ta, Mo or W, the gap in r²SCAN is typically 0 to 15% below the measured edge of absorption, by our tests."], "caution": "The crystal's structure or ground state is in some doubt; see the notes after the results.", "structure": {"cell": {"a": 7.02, "b": 3.515, "c": 14.432}, "sites": [["Sc", "4c", 0.0715, 0.25, 0.0968], ["Sc", "4c", 0.1484, 0.25, 0.7264], ["Ti", "4c", 0.1278, 0.25, 0.4285], ["O", "4c", 0.2879, 0.25, 0.3284], ["O", "4c", 0.353, 0.25, 0.5063], ["O", "4c", 0.3706, 0.25, 0.1486], ["O", "4c", 0.4232, 0.25, 0.6855], ["O", "4c", 0.4394, 0.25, 0.9461]], "relaxed_in": "r²SCAN", "starting_structure": "a calculated one from the Alexandria database"}, "values": {"has_imaginary_modes": false, "highest_frequency_cm-1": 911, "optical_frequencies_at_gamma_cm-1": [69, 89, 103, 105, 107, 122, 124, 126, 141, 164, 166, 173, 175, 178, 178, 181, 182, 183, 185, 188, 191, 197, 198, 207, 210, 216, 217, 225, 231, 234, 235, 259, 263, 270, 277, 279, 279, 285, 287, 290, 297, 310, 312, 335, 341, 341, 349, 353, 367, 370, 374, 377, 379, 385, 387, 387, 390, 393, 402, 417, 427, 440, 450, 453, 460, 462, 464, 466, 476, 487, 498, 514, 519, 522, 541, 547, 572, 580, 584, 636, 636, 641, 642, 646, 656, 663, 683, 731, 731, 745, 754, 765, 801], "highest_longitudinal_frequency_at_gamma_cm-1": 888, "frequencies_at_zone_boundary_cm-1": {"q = (1/2, 1/2, 1/2)": [42, 42, 42, 42, 150, 150, 150, 150, 175, 175, 175, 175, 185, 185, 185, 185, 195, 195, 195, 195, 211, 211, 211, 211, 219, 219, 219, 219, 235, 235, 235, 235, 291, 291, 291, 291, 308, 308, 308, 308, 333, 333, 333, 333, 349, 349, 349, 349, 370, 370, 370, 370, 375, 375, 375, 375, 403, 403, 403, 403, 434, 434, 434, 434, 460, 460, 460, 460, 495, 495, 495, 495, 527, 527, 527, 527, 563, 563, 563, 563, 575, 575, 575, 575, 661, 661, 661, 661, 683, 683, 683, 683, 902, 902, 902, 902], "q = (1/2, 1/2, 0)": [44, 44, 44, 44, 151, 151, 151, 151, 176, 176, 176, 176, 181, 181, 181, 181, 193, 193, 193, 193, 212, 212, 212, 212, 223, 223, 223, 223, 236, 236, 236, 236, 290, 290, 290, 290, 304, 304, 304, 304, 335, 335, 335, 335, 350, 350, 350, 350, 368, 368, 368, 368, 377, 377, 377, 377, 402, 402, 402, 402, 432, 432, 432, 432, 461, 461, 461, 461, 496, 496, 496, 496, 526, 526, 526, 526, 564, 564, 564, 564, 575, 575, 575, 575, 661, 661, 661, 661, 683, 683, 683, 683, 902, 902, 902, 902], "q = (0, 0, 1/2)": [44, 44, 49, 49, 81, 81, 117, 117, 124, 124, 137, 137, 168, 168, 168, 168, 182, 182, 184, 184, 186, 186, 198, 198, 199, 199, 210, 210, 212, 212, 234, 234, 238, 238, 262, 262, 269, 269, 282, 282, 288, 288, 301, 301, 306, 306, 336, 336, 352, 352, 368, 368, 372, 372, 378, 378, 385, 385, 392, 392, 401, 401, 432, 432, 459, 459, 461, 461, 465, 465, 477, 477, 496, 496, 519, 519, 547, 547, 579, 579, 597, 597, 636, 636, 645, 645, 658, 658, 682, 682, 731, 731, 759, 759, 796, 796], "q = (0, 1/2, 1/2)": [69, 69, 73, 73, 144, 144, 146, 146, 164, 164, 174, 174, 176, 176, 180, 180, 189, 189, 190, 190, 204, 204, 212, 212, 238, 238, 242, 242, 247, 247, 252, 252, 278, 278, 282, 282, 282, 282, 297, 297, 304, 304, 310, 310, 318, 318, 350, 350, 372, 372, 378, 378, 386, 386, 389, 389, 413, 413, 413, 413, 431, 431, 444, 444, 458, 458, 474, 474, 488, 488, 517, 517, 522, 522, 538, 538, 555, 555, 562, 562, 570, 570, 591, 591, 617, 617, 677, 677, 678, 678, 686, 686, 900, 900, 903, 903], "q = (0, 1/2, 0)": [71, 71, 71, 71, 144, 144, 146, 146, 166, 166, 175, 175, 176, 176, 178, 178, 186, 186, 192, 192, 206, 206, 212, 212, 234, 234, 237, 237, 252, 252, 259, 259, 259, 259, 280, 280, 291, 291, 300, 300, 301, 301, 308, 308, 335, 335, 336, 336, 376, 376, 377, 377, 385, 385, 387, 387, 406, 406, 426, 426, 430, 430, 446, 446, 449, 449, 473, 473, 493, 493, 511, 511, 526, 526, 540, 540, 556, 556, 558, 558, 571, 571, 591, 591, 618, 618, 675, 675, 680, 680, 685, 685, 900, 900, 903, 903], "q = (1/2, 0, 1/2)": [87, 87, 106, 106, 111, 111, 112, 112, 132, 132, 145, 145, 151, 151, 168, 168, 172, 172, 173, 173, 190, 190, 195, 195, 204, 204, 215, 215, 224, 224, 236, 236, 249, 249, 260, 260, 266, 266, 277, 277, 294, 294, 306, 306, 311, 311, 336, 336, 339, 339, 373, 373, 377, 377, 386, 386, 388, 388, 395, 395, 415, 415, 433, 433, 444, 444, 461, 461, 464, 464, 467, 467, 487, 487, 494, 494, 542, 542, 566, 566, 617, 617, 628, 628, 636, 636, 672, 672, 694, 694, 731, 731, 771, 771, 796, 796], "q = (1/2, 0, 0)": [88, 88, 106, 106, 111, 111, 111, 111, 126, 126, 145, 145, 155, 155, 168, 168, 171, 171, 181, 181, 184, 184, 194, 194, 201, 201, 215, 215, 230, 230, 236, 236, 254, 254, 259, 259, 260, 260, 281, 281, 291, 291, 306, 306, 314, 314, 321, 321, 348, 348, 373, 373, 384, 384, 385, 385, 388, 388, 399, 399, 409, 409, 427, 427, 446, 446, 461, 461, 464, 464, 470, 470, 487, 487, 490, 490, 544, 544, 566, 566, 609, 609, 636, 636, 639, 639, 663, 663, 700, 700, 731, 731, 770, 770, 796, 796]}, "dispersion_cm-1": {"(ζ, 0, 0)": {"ζ = 0": [0, 0, 0, 69, 89, 103, 105, 107, 122, 124, 126, 141, 164, 166, 173, 175, 178, "…", 731, 745, 765, 796, 801], "ζ = 1/4*": [50, 61, 86, 98, 99, 106, 109, 111, 121, 132, 136, 143, 145, 154, 162, "…", 731, 755, 772, 796, 799], "ζ = 1/2": [88, 88, 106, 106, 111, 111, 111, 111, 126, 126, 145, 145, 155, 155, 168, 168, 171, 171, 181, 181, 184, 184, 194, 194, 201, 201, 215, 215, 230, 230, "…", 663, 663, 700, 700, 731, 731, 770, 770, 796, 796]}, "(0, ζ, 0)": {"ζ = 0": [0, 0, 0, 69, 89, 103, 105, 107, 122, 124, 126, 141, 166, 173, 175, 176, 178, "…", 745, 754, 765, 801, 888], "ζ = 1/4*": [71, 73, 74, 80, 105, 106, 129, 133, 139, 148, 154, 155, 161, 163, 164, "…", 719, 719, 830, 834, 881, 907], "ζ = 1/2": [71, 71, 71, 71, 144, 144, 146, 146, 166, 166, 175, 175, 176, 176, 178, 178, 186, 186, 192, 192, 206, 206, 212, 212, 234, 234, 237, 237, 252, 252, "…", 675, 675, 680, 680, 685, 685, 900, 900, 903, 903]}, "(0, 0, ζ)": {"ζ = 0": [0, 0, 0, 69, 89, 103, 105, 107, 122, 126, 141, 164, 166, 173, 174, 175, 178, "…", 731, 754, 765, 790, 801], "ζ = 1/4*": [23, 25, 42, 61, 73, 109, 110, 111, 119, 121, 146, 151, 163, 165, 171, "…", 731, 731, 755, 763, 792, 800], "ζ = 1/2": [44, 44, 49, 49, 81, 81, 117, 117, 124, 124, 137, 137, 168, 168, 168, 168, 182, 182, 184, 184, 186, 186, 198, 198, 199, 199, 210, 210, 212, 212, "…", 658, 658, 682, 682, 731, 731, 759, 759, 796, 796]}}, "density_of_states": {"bin_width_cm-1": 50, "percent_of_modes": [1, 4, 6, 11, 11, 9, 8, 10, 7, 8, 6, 5, 3, 3, 3, 1, 1, 1, 1]}, "mean_frequency_cm-1": 373, "mean_frequency_by_element_cm-1": {"Sc": 251, "Ti": 333, "O": 430}, "debye_temperature_of_the_mean_frequency_K": 716, "widest_gap_cm-1": 0, "zero_point_energy_meV_per_atom": 69.4, "vibrational_free_energy_meV_per_atom": {"50 K": 69, "100 K": 68, "200 K": 60, "298 K": 46, "600 K": -35, "1000 K": -198}, "vibrational_entropy_J_per_K_mol_atoms": {"50 K": 0.9, "100 K": 3.8, "200 K": 11.1, "298 K": 17.8, "600 K": 32.7, "1000 K": 44.8}, "isochoric_heat_capacity_J_per_K_mol_atoms": {"50 K": 2.1, "100 K": 6.8, "200 K": 14.6, "298 K": 18.8, "600 K": 23.0, "1000 K": 24.2}, "isochoric_specific_heat_at_298_K_J_per_g_K": 0.69, "mean_on_site_force_constant_N_per_m": {"Sc": 215, "Ti": 413, "O": 209}, "rms_displacement_along_one_axis_at_298_K_Å": {"Sc": 0.087, "Ti": 0.069, "O": 0.092}, "rms_displacement_along_one_axis_at_0_K_Å": {"Sc": 0.045, "Ti": 0.039, "O": 0.058}, "rms_displacement_by_axis_at_298_K_Å": {"Sc": {"a": 0.078, "b": 0.079, "c": 0.103}, "Ti": {"a": 0.071, "b": 0.053, "c": 0.079}, "O": {"a": 0.088, "b": 0.089, "c": 0.1}}}, "ground_state": {"method": "r²SCAN", "program": "dft", "energy_above_hull_meV_per_atom": 32, "magnetic_order": "none"}, "notes_on_the_results": {"notes": ["The zone's boundary is listed only where a wave doubles the cell. The softest mode there has 53% of its kinetic energy on Sc and 45% on O. O moves furthest.", "The spectrum has no gap wider than 6 cm⁻¹.", "The remaining notes are on the crystal's structure and ground state.", "The crystal lies 32 meV per atom above another structure of this formula, one from the Materials Project in space group Cmc2_1."]}, "run_times": {"this_property": ["r²SCAN single point (32 atoms, 48 k-points): 31 s on 4 vCPUs (AMD EPYC).", "r²SCAN single point, 129 runs: from 16 s (32 atoms, 48 k-points) to 58 s (64 atoms, 24 k-points) on 16 vCPUs, summing to 71 min.", "r²SCAN DFPT permittivity and Born charges with their ground state (32 atoms, 30 k-points, further k-points of its own for the field's response): 31 s on 16 vCPUs (AMD EPYC).", "phonopy, phonon spectrum and thermal properties from given force constants (32 atoms): 7 s on 4 vCPUs (AMD EPYC).", "phonopy, phonon density of states from given force constants (32 atoms): 3 s on 4 vCPUs (AMD EPYC).", "phonopy, phonon dispersion from given force constants (32 atoms): 2 s on 4 vCPUs (AMD EPYC).", "Together these used 19 vCPU-hours."]}}